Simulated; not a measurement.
{"formula": "SrPd2Sb2", "space_group": "I4/mmm", "property": "surface energy and work function", "of": {"face": "(0 0 1)", "termination": "half a plane of Sr, with Sb at 1.45 Å beneath it as cut"}, "method": {"name": "r²SCAN on a slab", "program": "dft", "known_error": "In our r²SCAN tests, work functions were 0.2 eV too low on average and up to 0.7 (37 faces of 16 crystals), and five elements' mean surface energies within 21% of measurement; compounds' are untested."}, "notes": ["The surface stress is rough: in our test on one face of a metal, it went from 0.8 to 1.9 N/m with the mesh and the thickness.", "The cut leaves half of one plane on each side, and a face that ends in a whole plane can have very different values.", "The cut breaks 18.5 Sr–Pd (3.60 Å), 18.5 Sr–Sb (3.59 Å) and 4.6 Sb–Sb (2.89 Å) bonds per nm², for the two new faces together.", "The slab is bare and stoichiometric. A learned potential (PET-OMat) chose its cut and starting positions, from which r²SCAN relaxed it, with its middle held. A reconstruction may have been missed, and no other thickness was tried.", "The values leave out spin–orbit coupling.", "The remaining notes are on the crystal's structure and ground state.", "A real form can lie above another if it is made at high pressure or temperature. DFT can also misrank two forms, as r²SCAN puts rutile above anatase, and hcp Co above bcc."], "caution": "The crystal's structure or ground state is in some doubt; see the notes after the results.", "values": {"surface_energy_J_per_m2": 0.76, "work_function_eV": 2.63, "tensile_surface_stress_averaged_over_directions_N_per_m": 0.8, "outer_atoms_move_out_from_slab_middle_A": {"Sr": -0.49}}, "structure": {"cell": {"a": 4.648, "c": 11.011}, "sites": [["Sr", "2a", 0, 0, 0], ["Pd", "4d", 0, 0.5, 0.25], ["Sb", "4e", 0, 0, 0.3687]], "relaxed_in": "r²SCAN", "starting_structure": "a calculated one from the Materials Project", "slab": {"atoms": 30, "thickness_A": 16.5, "surface_cell": {"a": 4.65, "b": 9.3, "gamma": 90.0}}}, "ground_state": {"method": "r²SCAN", "program": "dft", "energy_above_hull_meV_per_atom": 12, "magnetic_order": "none"}, "notes_on_the_results": {"notes": ["Another cut of this face gives 0.76 J/m², as the mean of its two sides.", "The remaining notes are on the crystal's structure and ground state.", "The crystal lies 12 meV per atom above another structure of this formula, one from the Materials Project in space group P4/nmm."]}, "run_times": {"this_property": ["The learned potential PET-OMat, first guess at the structure, which DFT may not use (5 atoms): 10 s on 4 vCPUs (AMD EPYC).", "The learned potential PET-OMat, screening and relaxations of candidate slabs, 3 runs (at most 112 atoms): from 50 s (1 face) to 2.5 min (12 faces) on 16 vCPUs, summing to 4.2 min.", "r²SCAN relaxation in a fixed cell (25 atoms, 32 k-points, cell with vacuum, 5 steps): 6.0 min on 4 vCPUs (Intel Xeon Platinum 8488C).", "r²SCAN relaxation in a fixed cell, 4 runs (cell with vacuum): from 29 s (15 atoms, 64 k-points, 4 steps) to 2.6 min (40 atoms, 24 k-points, 5 steps) on 16 vCPUs (Intel Xeon), summing to 5.8 min.", "r²SCAN single point, 6 runs: from 31 s (10 atoms, 864 k-points) to 3.0 min (40 atoms, 54 k-points, cell with vacuum) on 16 vCPUs, summing to 8.7 min.", "r²SCAN single point, 4 runs: from 28 s (5 atoms, 12×12×12 k-mesh) to 2.5 min (15 atoms, 144 k-points, cell with vacuum) on 4 vCPUs, summing to 4.9 min.", "Together these used 5.8 vCPU-hours.", "These runs were for 5 cuts of its faces together."]}}